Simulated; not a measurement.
{"formula": "PtOF2", "space_group": "Pca2_1", "property": "Seebeck coefficient against doping and temperature", "of": {"carriers": "electrons"}, "method": {"name": "Boltzmann equation at a constant relaxation time, on HSE06's bands with spin–orbit coupling, as our own script fitted them to its levels and r²SCAN's", "program": "The DFT code and BoltzTraP2 26.3.1", "known_error": "In our tests on 16 doped crystals with gaps under 1 eV in r²SCAN, it missed 66 measured coefficients by 20 μV/K in the median, and nine in ten by under 70."}, "notes": ["BoltzTraP2 interpolated the bands from 122 k-points that symmetry leaves distinct, and misses further points near the edges by about 2 meV.", "Each mass is that of one parabolic band with as many electrons and the same conductivity or Seebeck coefficient.", "The values without an axis are for grains of all orientations side by side.", "While one sign of carrier conducts, the coefficient depends on how the relaxation time changes with energy, and not on its length. The second set of values has scattering in proportion to the density of states, which in doped crystals missed measurements by more, nearly always falling short, and sometimes had the wrong sign.", "Doping only moves the Fermi level in the static crystal's bands, which is crude at 10²¹ per cm³. Phonon drag and polarons are left out, and whether the crystal can be so doped or so heated isn't calculated.", "The remaining notes are on the crystal's structure and ground state.", "With spin–orbit coupling a gap in r²SCAN+rVV10 is usually too narrow, so it needn't be nearer the real one than the gap without."], "caution": "Some of these results are doubtful; see the notes after them.", "values": {"net_doping_per_cm3": [1e+18, 1e+19, 1e+20, 1e+21], "seebeck_coefficient_microvolt_per_K": {"300 K": [-571, -374, -188, -52], "600 K": [-665, -467, -272, -108], "900 K": [-725, -527, -331, -157]}, "seebeck_coefficient_with_scattering_by_density_of_states_microvolt_per_K": {"300 K": [-512, -315, -136, -33], "600 K": [-608, -410, -219, -58], "900 K": [-661, -462, -267, -90]}, "seebeck_coefficient_by_axis_microvolt_per_K": {"a": {"300 K": [-577, -380, -194, -53], "600 K": [-669, -471, -276, -106], "900 K": [-725, -527, -331, -154]}, "b": {"300 K": [-533, -335, -142, 1], "600 K": [-599, -400, -204, -52], "900 K": [-650, -452, -256, -93]}, "c": {"300 K": [-577, -380, -195, -56], "600 K": [-673, -476, -281, -114], "900 K": [-735, -537, -341, -166]}}, "conductivity_over_relaxation_time_1e18_per_ohm_m_s": {"300 K": [0.016, 0.16, 1.6, 13], "600 K": [0.015, 0.15, 1.4, 13], "900 K": [0.013, 0.13, 1.3, 12]}, "conductivity_over_relaxation_time_by_axis_1e18_per_ohm_m_s": {"a": {"300 K": [0.023, 0.23, 2.3, 20], "600 K": [0.021, 0.21, 2.1, 19], "900 K": [0.02, 0.2, 1.9, 18]}, "b": {"300 K": [0.0066, 0.065, 0.57, 1.4], "600 K": [0.0039, 0.039, 0.35, 1.5], "900 K": [0.0025, 0.025, 0.23, 1.3]}, "c": {"300 K": [0.02, 0.2, 1.9, 18], "600 K": [0.019, 0.19, 1.9, 17], "900 K": [0.018, 0.18, 1.8, 17]}}, "fermi_level_above_the_conduction_band_bottom_eV": {"300 K": [-0.11, -0.05, 0.02, 0.18], "600 K": [-0.27, -0.15, -0.03, 0.16], "900 K": [-0.46, -0.28, -0.1, 0.13]}, "conductivity_mass_in_electron_masses": {"300 K": [1.7, 1.7, 1.8, 2.1], "600 K": [1.9, 1.9, 2.0, 2.2], "900 K": [2.1, 2.1, 2.2, 2.4]}, "seebeck_mass_in_electron_masses": {"300 K": [1.8, 1.8, 1.9, 1.8], "600 K": [1.9, 1.9, 1.9, 2.0], "900 K": [2.0, 2.0, 2.0, 2.2]}, "highest_power_factor_over_relaxation_time_1e10_W_per_m_K2_s": {"300 K": 6.1, "600 K": 15, "900 K": 29}, "doping_at_that_power_factor_per_cm3": {"300 K": 2e+20, "600 K": 5e+20, "900 K": 1e+21}, "seebeck_coefficient_at_that_power_factor_microvolt_per_K": {"300 K": -133, "600 K": -144, "900 K": -157}, "gap_of_these_bands_eV": 2.24}, "structure": {"cell": {"a": 4.895, "b": 7.478, "c": 4.938}, "sites": [["Pt", "4a", 0.007, 0.1625, 0], ["O", "4a", 0.1461, 0.0721, 0.3508], ["F", "4a", 0.1541, 0.3816, 0.1218], ["F", "4a", 0.1644, 0.7339, 0.1675]], "relaxed_in": "r²SCAN+rVV10", "starting_structure": "a calculated one from the Open Quantum Materials Database"}, "ground_state": {"method": "r²SCAN+rVV10", "program": "dft", "energy_above_hull_meV_per_atom": 40, "magnetic_order": "none"}, "notes_on_the_results": {"notes": ["The bands are r²SCAN's, corrected by a fit to HSE06's own levels at 40 k-points. Near the edges the fit misses a point that is left out of it by about 3 meV, on average.", "The bands have a gap of 2.24 eV, against a gap of 0.84 eV in r²SCAN with spin–orbit coupling.", "Within 0.3 eV of their bottom, the conduction bands have minima at Γ (one valley) and at Γ (one valley, 0.24 eV higher).", "The highest power factor is sought among the dopings of 10¹⁷ to 10²¹ per cm³ that give the coefficient the carriers' own sign, and leave the Fermi level within 0.5 eV of the gap. At 900 K it is still rising at one of those limits.", "The remaining notes are on the crystal's structure and ground state.", "In our tests on compounds of Rh, Ir, Pd, Pt or Au with oxygen or a halogen, so narrow a gap in r²SCAN+rVV10 was typically 45 to 65% narrower than HSE06's, which may itself be too wide."]}, "run_times": {"this_property": ["r²SCAN single point, 2 runs (16 atoms): 10 s (75 k-points) and 19 s (216 k-points) on 4 vCPUs (AMD EPYC).", "r²SCAN single point with band energies (16 atoms, 75 k-points, bands at 95 k-points): 14 s on 16 vCPUs (AMD EPYC).", "r²SCAN single point with band energies (16 atoms, 75 k-points, bands at 28 k-points): 15 s on 4 vCPUs (AMD EPYC).", "r²SCAN+SOC single point with band energies, 4 runs (16 atoms, 75 k-points): from 15 s (bands at 10 k-points) to 46 s (bands at 60 k-points) on 16 vCPUs (Intel Xeon), summing to 2.2 min.", "Gaussian-process model of a hybrid's correction to the bands, 3 runs: 1 s each on 4 vCPUs (AMD EPYC), summing to 3 s.", "HSE06+SOC single point with band energies, 2 runs (16 atoms, 24 k-points, light settings): 2.8 min (bands at 12 k-points) and 4.5 min (bands at 18 k-points) on 16 vCPUs (Intel Xeon).", "BoltzTraP2, band interpolation and Boltzmann transport (16 atoms, 20 bands, 122 irreducible k-points): 4 s on 4 vCPUs (AMD EPYC).", "BoltzTraP2, band interpolation and search for valleys (16 atoms, 20 bands, 122 irreducible k-points): 2 s on 4 vCPUs (AMD EPYC).", "Together these used 2.7 vCPU-hours."]}}